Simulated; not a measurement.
{"conductor": "Ru (hcp)", "grain_boundary": "asymmetric 70° boundary (10 -6 -4 1)/(8 -6 -2 -9)", "guest": "C", "series": ["One C atom in each repeat of the asymmetric 70° boundary (10 -6 -4 1)/(8 -6 -2 -9) of Ru (hcp)"], "method_of_the_energies": "Plane-wave PAW DFT in our DFT code, at 0 K, without vibrations or spin–orbit coupling. The periodic cell has 238 atoms, and two boundaries about 16 Å apart, which an inversion makes alike. r²SCAN relaxed its atoms (to 0.015 eV/Å, on a coarser mesh, and without the program's test for saddles) and its third vector. The energies are single points on a mesh of 20 k-points in the whole zone, in a single layer along the normal, with a Gaussian smearing of 0.15 eV extrapolated to none, and with the search for lower electronic states on. Those in PBEsol and RPBE are on r²SCAN's structures, scaled evenly to each method's own bulk volume. The plane waves fade out smoothly around 540 eV in r²SCAN, 510 eV in PBEsol and 510 eV in RPBE. The segregation energy is the cost of moving the guest to the boundary from the perfect crystal, so a negative one favours the boundary. In the perfect crystal the guest has the lowest of 3 forms that r²SCAN relaxed, in holes that a learned potential proposed or in an atom's place. That cell is fixed, and has 144 sites and 66 k-points. Any of the host's atoms that are gained or lost count at the bulk's energy. The clean boundary has the same cutoffs and k-points.", "method_of_the_resistance": "Landauer transmission at zero bias between two semi-infinite perfect crystals, from plane-wave PAW DFT in our DFT code, in r²SCAN, PBEsol and LAK (the meta-GGA of Lebeda, Aschebrock and Kümmel), all on one structure. The junction's potential comes from a slab of 344 atoms, with about 15 Å or more of each crystal, k-points that span 38 Å or more, a Gaussian smearing of 0.1 eV and no search for lower electronic states. Each crystal's potential comes from a bulk run of its own. The plane waves fade out smoothly around 540 eV in r²SCAN, 510 eV in PBEsol and 570 eV in LAK. The conductance per area, G, is averaged over the electrons' energies at 300 K, with the atoms at rest, and is summed over 52 inequivalent k-points in r²SCAN, on a fixed mesh of 10×10. With G₁ and G₂ the perfect crystals' ballistic conductances, the specific resistance is 1/G − (1/G₁ + 1/G₂)/2, a formula that takes the arriving electrons' directions to be randomised. 1 fΩ m² is 10⁻¹⁵ Ω m². The junction is one boundary of the periodic cell, cut midway to the next on each side, and not relaxed again. The program's second, refined self-consistent run was left out.", "structure_found_by": "The clean boundary is the lowest that r²SCAN relaxed after a search on learned potentials. The learned potential PET-MAD relaxed one C atom in each of 152 of the boundary's holes, which gave 94 unlike sites that lie within 4 Å of its plane and beside a disturbed atom. This series takes that potential's three lowest, and others spread evenly over its ranks. This one was number 49 from the lowest, and r²SCAN relaxed it, with no annealing. The guests repeat with the cell.", "tests": "For three lone O and C atoms at such boundaries in Ru and Cu, finer meshes at the boundary changed the segregation energy by at most 0.025 eV (2.5%). A finer sum over k-points, with 15 Å of each crystal in place of 11, changed the added resistance by at most 3% of itself. Thicker grains weren't tested with a guest. Without one, grains about 1.7 times as thick changed the resistance by 7% in MoSi2, by 4% in Cu and by under 2% in seven other conductors. On 15 ordered grain boundaries in 11 conductors, 25 Å of each crystal in the slab changed the resistance by at most 0.5%. As a second code, SIESTA with TBtrans repeated 21 of our smaller general boundaries and faults in PBEsol, on the same structures and by the same formula. Of those, 9 had guests, and all were drawn at random. Our DFT code's whole resistance differed from SIESTA's by a median 0.9%, and by at most 19%.", "lab_check": "We found no usable measurement of what a known amount of an impurity adds to a boundary's resistance. On elemental metals' clean boundaries this method missed its lab check, as in earlier studies, since real polycrystals resisted up to several times as much. These energies haven't been compared with measurements.", "geometry": {"chosen": "At random, from the boundaries with unlike planes on the two sides that fit a small periodic cell, are turned by over 15° and lie over 10° from a symmetric one. It stands for a general boundary, but isn't a draw from a real film's.", "lower grain": {"plane": "(10 -6 -4 1)", "along_x": "[0 -1 1 -2]"}, "upper grain": {"plane": "(8 -6 -2 -9)", "along_x": "[-2 -5 7 0]"}, "disorientation_deg": 70, "that_smallest_equivalent_rotation's_axis_from_the_boundary's_normal_deg": 36, "largest_strain_of_either_grain_in_the_plane_percent": 0.14, "r²SCAN_lattice_constants_A": [2.704, 2.704, 4.262]}, "guests_per_nm2": 0.99, "segregation_energy_eV": {"r²SCAN": -0.43, "PBEsol": -0.42, "RPBE": -0.38}, "resistance": {"r²SCAN": {"specific_resistance_fOhm_m2": 0.8, "conductance_per_fOhm_m2": 0.6972, "perfect_crystal's_ballistic_conductance_per_fOhm_m2": {"lower grain": 1.48, "upper grain": 1.69}, "percent_of_channels_reflected": {"lower grain": 53.0, "upper grain": 58.6}, "percent_that_must_reflect_for_want_of_a_channel_at_the_same_wavevector_of_this_cell": {"lower grain": 0.0, "upper grain": 12.0}, "change_in_the_resistance_on_every_other_k_point_percent": 0.1}, "PBEsol": {"specific_resistance_fOhm_m2": 0.803, "conductance_per_fOhm_m2": 0.6947, "perfect_crystal's_ballistic_conductance_per_fOhm_m2": {"lower grain": 1.48, "upper grain": 1.68}, "percent_of_channels_reflected": {"lower grain": 52.9, "upper grain": 58.6}, "percent_that_must_reflect_for_want_of_a_channel_at_the_same_wavevector_of_this_cell": {"lower grain": 0.0, "upper grain": 13.0}, "change_in_the_resistance_on_every_other_k_point_percent": -0.1}, "LAK": {"specific_resistance_fOhm_m2": 0.808, "conductance_per_fOhm_m2": 0.694, "perfect_crystal's_ballistic_conductance_per_fOhm_m2": {"lower grain": 1.48, "upper grain": 1.69}, "percent_of_channels_reflected": {"lower grain": 53.3, "upper grain": 58.9}, "percent_that_must_reflect_for_want_of_a_channel_at_the_same_wavevector_of_this_cell": {"lower grain": 0.0, "upper grain": 12.0}, "change_in_the_resistance_on_every_other_k_point_percent": 0.1}}, "its_range_across_methods_as_percent_of_their_mean": 0.9, "resistivity_that_one_such_boundary_across_a_line_every_10_nm_would_add_uOhm_cm": {"r²SCAN": 8.0, "PBEsol": 8.03, "LAK": 8.08}, "the_clean_boundary": {"r²SCAN_energy_J_m2": 2.21, "specific_resistance_fOhm_m2": {"r²SCAN": 0.76, "PBEsol": 0.763, "LAK": 0.765}}, "added_resistance": {"fOhm_m2": {"r²SCAN": 0.041, "PBEsol": 0.04, "LAK": 0.043}, "as_percent_of_the_clean": {"r²SCAN": 5.4, "PBEsol": 5.2, "LAK": 5.6}, "agreement": "Every method has the resistance rise.", "fOhm_m2_on_every_other_k_point": {"r²SCAN": 0.039, "PBEsol": 0.039, "LAK": 0.041}}, "the_boundary": {"about": "In r²SCAN, against the perfect crystal with as many atoms. An atom is disturbed if its dozen or so nearest neighbours lie, as a root mean square, over 0.26 Å from their places on either side. Those counts, the distances and the holes are of the host's atoms alone. A guest's neighbours reach to 1.25 times its shortest bond to another element, allowing for the atoms' sizes.", "guests": [{"height_over_the_boundary's_plane_A": 3.4, "neighbours_A": [["Ru", 1.99], ["Ru", 1.99], ["Ru", 1.99], ["Ru", 2.01], ["Ru", 2.04], ["Ru", 2.17]], "Voronoi_volume_A3": 8.4, "Bader_charge_e": -0.89}], "the_guest_in_the_bulk": {"sort": "an added atom", "neighbours_A": [["Ru", 2.0], ["Ru", 2.0], ["Ru", 2.0], ["Ru", 2.0], ["Ru", 2.0], ["Ru", 2.0]], "Voronoi_volume_A3": 8.0, "Bader_charge_e": -0.9}, "farthest_that_a_host_atom_moved_A": 0.18, "with_the_guests": {"repeat's_area_A2": 100.7, "excess_volume_A3_per_A2": 0.33, "disturbed_atoms_per_nm2": 38.7, "thickness_of_their_layer_A": 6.9, "change_in_pairs_within_3.24_A_per_nm2": {"Ru–Ru": -15.9}, "shortest_distances_A": {"Ru–Ru": {"here": 2.4, "in_the_bulk": 2.64}}, "roomiest_hole's_distance_to_its_atoms_A": {"here": 2.1, "in_the_bulk": 1.89}}, "clean": {"repeat's_area_A2": 100.7, "excess_volume_A3_per_A2": 0.29, "disturbed_atoms_per_nm2": 38.7, "thickness_of_their_layer_A": 6.9, "change_in_pairs_within_3.24_A_per_nm2": {"Ru–Ru": -16.9}, "shortest_distances_A": {"Ru–Ru": {"here": 2.39, "in_the_bulk": 2.64}}, "roomiest_hole's_distance_to_its_atoms_A": {"here": 2.11, "in_the_bulk": 1.89}}}, "structure": {"repeat_in_the_plane_A": [[9.7382, 0.0, 0.0], [4.1066, 10.3436, 0.0]], "lower_crystal": {"fills_the_heights_below_A": -0.134, "vectors_A": [[-9.7382, 0.0, 0.0], [-4.1066, -10.3436, 0.0], [-3.7427, -2.0334, 0.2681]], "atoms_A": [["Ru", 5.054, 1.687, -1.586], ["Ru", 3.558, 0.169, -0.022]]}, "atoms_between_A": [["Ru", 3.566, 0.167, -0.026], ["Ru", 10.279, 10.177, 0.026], ["Ru", 3.911, 8.487, 0.289], ["Ru", 6.545, 8.132, 0.316], ["Ru", 9.913, 6.444, 0.541], ["Ru", 2.799, 6.114, 0.569], ["Ru", 6.176, 4.414, 0.78], ["Ru", 8.795, 4.07, 0.8], ["Ru", 2.45, 2.377, 1.02], ["Ru", 5.063, 2.044, 1.085], ["Ru", 8.418, 0.347, 1.313], ["Ru", 1.32, 0.011, 1.341], ["Ru", 8.788, 8.666, 1.609], ["Ru", 11.404, 8.319, 1.674], ["Ru", 5.029, 6.625, 1.886], ["Ru", 7.656, 6.281, 1.924], ["Ru", 11.052, 4.584, 2.09], ["Ru", 3.933, 4.252, 2.139], ["Ru", 9.939, 2.194, 2.391], ["Ru", 7.308, 2.55, 2.408], ["Ru", 3.554, 0.506, 2.66], ["Ru", 6.17, 0.196, 2.699], ["Ru", 3.913, 8.855, 2.926], ["Ru", 6.505, 8.492, 2.981], ["Ru", 9.933, 6.8, 3.245], ["Ru", 2.792, 6.488, 3.273], ["Ru", 8.814, 4.408, 3.437], ["Ru", 6.175, 4.756, 3.486], ["Ru", 2.449, 2.701, 3.72], ["Ru", 5.058, 2.382, 3.75], ["Ru", 8.395, 0.703, 3.946], ["Ru", 1.343, 0.348, 4.002], ["Ru", 8.859, 9.002, 4.214], ["Ru", 11.436, 8.714, 4.428], ["Ru", 7.61, 6.647, 4.531], ["Ru", 5.019, 7.038, 4.627], ["Ru", 11.012, 4.877, 4.736], ["Ru", 3.93, 4.631, 4.758], ["Ru", 9.965, 2.518, 4.984], ["Ru", 7.298, 2.917, 5.084], ["Ru", 3.576, 0.823, 5.372], ["Ru", 6.161, 0.51, 5.476], ["Ru", 6.938, 8.729, 5.913], ["Ru", 8.769, 4.892, 5.966], ["Ru", 12.227, 6.759, 5.972], ["Ru", 9.71, 7.316, 6.012], ["Ru", 6.137, 5.239, 6.23], ["Ru", 4.996, 2.852, 6.26], ["Ru", 8.591, 0.205, 6.442], ["Ru", 2.345, 2.868, 6.525], ["Ru", 1.315, 0.343, 6.558], ["Ru", 4.355, 8.419, 6.636], ["Ru", 3.662, 4.988, 7.183], ["Ru", 9.467, 2.483, 7.35], ["Ru", 11.355, 8.732, 7.39], ["Ru", 10.785, 4.949, 7.436], ["Ru", 6.935, 1.915, 7.681], ["Ru", 7.716, 6.879, 7.77], ["Ru", 8.915, 9.269, 7.889], ["Ru", 7.916, 4.319, 8.141], ["Ru", 4.186, 1.521, 8.146], ["Ru", 6.175, 8.991, 8.369], ["Ru", 5.129, 6.591, 8.47], ["Ru", 5.461, 3.934, 8.603], ["Ru", 1.628, 1.365, 8.778], ["Ru", 12.149, 6.308, 9.017], ["Ru", 2.738, 3.624, 9.08], ["Ru", 3.537, 8.603, 9.23], ["Ru", 8.789, 0.893, 9.253], ["Ru", 9.535, 5.855, 9.52], ["Ru", 9.921, 3.276, 9.692], ["Ru", 6.128, 0.5, 9.712], ["Ru", 10.652, 8.294, 9.819], ["Ru", 6.891, 5.51, 10.108], ["Ru", 7.275, 2.83, 10.181], ["Ru", 8.13, 7.854, 10.285], ["Ru", 3.599, 0.186, 10.294], ["C", 6.485, 8.963, 10.383], ["Ru", 4.269, 5.135, 10.598], ["Ru", 4.667, 2.528, 10.677], ["Ru", 4.948, 10.169, 10.846], ["Ru", 5.324, 7.463, 10.97], ["Ru", 11.414, 4.81, 11.171], ["Ru", 2.048, 2.166, 11.253], ["Ru", 12.14, 9.764, 11.388], ["Ru", 12.526, 7.171, 11.463], ["Ru", 8.78, 4.421, 11.704], ["Ru", 9.139, 1.809, 11.76], ["Ru", 9.522, 9.4, 11.953], ["Ru", 9.884, 6.798, 11.977], ["Ru", 6.156, 4.038, 12.242], ["Ru", 6.521, 1.413, 12.271], ["Ru", 6.909, 9.024, 12.513], ["Ru", 7.285, 6.402, 12.55], ["Ru", 3.543, 3.674, 12.767], ["Ru", 3.918, 1.056, 12.813], ["Ru", 4.247, 8.675, 13.061], ["Ru", 4.647, 6.056, 13.072], ["Ru", 10.642, 3.308, 13.307], ["Ru", 1.277, 0.692, 13.356], ["Ru", 11.383, 8.306, 13.567], ["Ru", 11.77, 5.684, 13.616], ["Ru", 8.018, 2.937, 13.837], ["Ru", 8.397, 0.321, 13.886], ["Ru", 8.763, 7.936, 14.095], ["Ru", 9.152, 5.324, 14.149], ["Ru", 5.405, 2.57, 14.379], ["Ru", 9.889, 10.295, 14.419], ["Ru", 6.148, 7.573, 14.629], ["Ru", 6.523, 4.955, 14.686], ["Ru", 2.783, 2.199, 14.911], ["Ru", 7.266, 9.933, 14.958], ["Ru", 3.527, 7.195, 15.183], ["Ru", 3.9, 4.574, 15.224], ["Ru", 9.893, 1.838, 15.451], ["Ru", 4.643, 9.571, 15.496], ["Ru", 10.644, 6.825, 15.715], ["Ru", 11.019, 4.209, 15.757], ["Ru", 7.276, 1.466, 15.989], ["Ru", 11.758, 9.193, 16.03]], "upper_crystal": {"fills_the_heights_above_A": 16.138, "vectors_A": [[-9.7382, 0.0, 0.0], [-4.1066, -10.3436, 0.0], [0.7426, 4.988, 0.2679]], "atoms_A": [["Ru", 8.018, 6.456, 16.25], ["Ru", 8.396, 3.84, 16.294]]}}, "run_times": ["relaxations of the guest in the boundary's holes, on the learned potential PET-MAD (238 atoms): 542 s on 32 vCPUs (AMD EPYC).", "r²SCAN relaxation of the boundary with its guest, in our DFT code (238 atoms): 25 s on one H200.", "r²SCAN single points of the grains' perfect crystals, in our DFT code, 2 runs (2 atoms): 10 to 12 s each on one H200.", "r²SCAN relaxation of the clean boundary, in our DFT code (236 atoms): 16 s on one H200.", "relaxations of the guest in the perfect crystal's holes, on the learned potential PET-MAD (145 atoms): 63 s on 16 vCPUs (Intel Xeon).", "r²SCAN relaxation of the guest in the perfect crystal, in our DFT code, 3 runs (144 to 145 atoms): 190 to 307 s each on 16 vCPUs (AMD EPYC).", "r²SCAN single point of the perfect supercell, in our DFT code (144 atoms): 56 s on 16 vCPUs (AMD EPYC).", "r²SCAN single point of the guest in the perfect crystal, in our DFT code (145 atoms): 96 s on one H200.", "r²SCAN single point of the perfect supercell, in our DFT code (144 atoms): 72 s on one H200.", "PBEsol relaxation of the bulk, in our DFT code (2 atoms): 8 s on 16 vCPUs (AMD EPYC).", "PBEsol single point of the guest in the perfect crystal, in our DFT code (145 atoms): 54 s on one H200.", "PBEsol single point of the perfect supercell, in our DFT code (144 atoms): 40 s on one H200.", "RPBE relaxation of the bulk, in our DFT code (2 atoms): 9 s on 16 vCPUs (AMD EPYC).", "RPBE single point of the guest in the perfect crystal, in our DFT code (145 atoms): 67 s on one H200.", "RPBE single point of the perfect supercell, in our DFT code (144 atoms): 44 s on one H200.", "r²SCAN single point of the bicrystal with its guests, in our DFT code (238 atoms): 95 s on one H200.", "PBEsol single point of the bicrystal with its guests, in our DFT code (238 atoms): 46 s on one H200.", "PBEsol single points of the grains' perfect crystals, in our DFT code (2 atoms): 13 s on one H200.", "RPBE single point of the bicrystal with its guests, in our DFT code (238 atoms): 56 s on one H200.", "RPBE single points of the grains' perfect crystals, in our DFT code (2 atoms): 9 s on one H200.", "r²SCAN single point of the bicrystal, in our DFT code (236 atoms): 90 s on one H200.", "PBEsol single point of the bicrystal, in our DFT code (236 atoms): 50 s on one H200.", "RPBE single point of the bicrystal, in our DFT code (236 atoms): 46 s on one H200.", "r²SCAN transmission in our DFT code, 2 runs (343 to 344 atoms): 297 to 322 s each on one H200.", "PBEsol transmission in our DFT code, 2 runs (343 to 344 atoms): 279 to 297 s each on one H200.", "LAK transmission in our DFT code, 2 runs (343 to 344 atoms): 324 to 342 s each on one H200.", "r²SCAN relaxation of the boundary with its guests taken out again, in our DFT code (236 atoms): 18 s on one H200."]}